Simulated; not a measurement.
{"material": "amorphous SiO₂/largely crystalline HfO₂ with an oxide layer of 75% Ge and 25% In", "family": "dipole layers between amorphous silica and largely crystalline hafnia", "design": {"dopant": "In", "codopant": "Ge", "share": 75}, "added_cations_1e14_per_cm2": {"Ge": 5.44, "In": 1.81}, "method": "Learned potentials made this structure. NEP89 quenched the two films, and PET-MAD relaxed them, and then, with every mass set to 25 u, melted the middle of the stack at 5000 K, held it at 3200 K for 4.5 ps, cooled it to 1400 K in 9 ps and then to 100 K, and relaxed it. r²SCAN at 500 eV (PAW, Γ point, dipole correction) then relaxed it for up to 12 steps, towards 0.12 eV/Å. Atoms tagged 0 stayed where the potentials put them, and those tagged 2 moved as one body. The undoped stacks' and crystalline oxides' values were calculated beforehand in the DFT code, with the same PAW files. A threshold shift is the vacuum step of a blank, which is the same stack with a layer of HfO₂, less this stack's.", "check_against_measurements": "This method missed its check: for six elements, differences between mean shifts were 0.32 V off, where 0.25 was allowed and predicting no change gives 0.44. That supports a large change's direction, and not its size. The other quantities are unchecked. No measured shift was compared for Ge. No measured shift was compared for In.", "limits": "There is no silicon channel, gate metal or fixed charge, and the layer was put at the interface by hand. The potentials have no explicit long-range electrostatics. PET-MAD's energies favour large dipoles more than r²SCAN's do, so it probably exaggerates differences between layers. The slab's free faces can set its gap. The melt's height is fixed by an assumed volume for each oxide, which the added thickness mostly repeats.", "note": "This is one small glass. Its step scatters from glass to glass by 0.6 to 1.2 V, depending on the layer, so only the mean of many is a prediction. A state's shares are as the DFT code divides it among the atoms, and another division would give other shares.", "zero_of_the_shifts": "The blank only adds HfO₂ to HfO₂, which should shift nothing, yet its vacuum step lies 0.26 ± 0.05 V from that of the stack with no layer, for an unknown cause. So the zero of these shifts is unsure by about that much, and those from the blank were mostly more negative than the measured ones. This layer's mean shift is negative from the blank and positive from the stack with no layer, so the calculation doesn't show which way it moves a threshold.", "threshold_shift_of_all_cells_V": {"mean": -0.107, "standard_error": 0.071, "cells": 124, "mean_from_the_stack_with_no_layer": 0.168}, "r2SCAN": {"vacuum_step_hafnia_less_silica_eV": -1.299, "slab_gap_eV": 3.302, "highest_filled_state_shares": {"O": 0.94, "Si": 0.0, "Hf": 0.04, "Ge": 0.0, "In": 0.02}, "lowest_empty_state_shares": {"O": 0.55, "Si": 0.04, "Hf": 0.04, "Ge": 0.09, "In": 0.29}, "threshold_shift_V": -0.526, "largest_force_left_eV_per_angstrom": 0.104, "dopants": {"Ge": {"effective_coordination_number": 4.26, "oxygen_bond_angstrom": 1.775, "share_of_its_oxygens_on_Si": 0.36, "share_of_its_oxygens_on_Hf": 0.41}, "In": {"effective_coordination_number": 3.5, "oxygen_bond_angstrom": 2.044, "share_of_its_oxygens_on_Si": 0.12, "share_of_its_oxygens_on_Hf": 0.5}}, "Si_O_Si_bridges": 43, "oxygens_on_one_Si": 10, "O_O_bonds": 0}, "structure_from_the_learned_potentials": {"cell_angstrom": [10.5, 10.5, 29.0], "elements": "O Si O O O O O O Si Si O O O Si O O O Si O O Si O O O Si Si O Si Si Si Si O O O O O O Si Si O Si O Si O O O O O Si Si O O O Si O O O Si O O Si O Si O O Si Si O O O O O Hf O O O Hf O O O O O O O O O Hf O Hf O O O O O O O Hf O O O O O Hf O Hf O O O Hf O Hf Hf Hf O O O Hf O Hf Hf O O O Hf Hf O Hf O Hf O O Hf O O O Hf O Hf Hf Hf O Hf O O O O O Ge O O O In Ge O O O O O O O Ge Ge O In O Ge Ge", "tags": "11000011000111110101000110110001100010001001010111000100100101010110100021211122221122221212212211122111121222221212111121122122212211111212211111111111111111111111111", "positions_angstrom": [[0.332, 4.214, 11.97], [0.827, 1.064, 9.353], [7.84, 9.416, 5.719], [8.157, 5.403, 7.509], [1.144, 0.239, 5.966], [3.814, 4.537, 5.707], [5.935, 8.969, 10.453], [6.468, 1.031, 9.913], [5.002, 1.686, 6.242], [2.759, 5.348, 6.669], [5.724, 2.92, 5.496], [5.181, 3.772, 12.553], [4.136, 0.101, 9.324], [3.185, 9.963, 10.489], [6.403, 1.451, 17.718], [3.758, 10.378, 11.939], [7.448, 3.324, 9.017], [9.381, 4.864, 11.549], [1.737, 1.59, 8.088], [9.947, 8.228, 15.324], [8.158, 5.497, 5.881], [0.932, 2.723, 5.768], [3.029, 6.828, 6.088], [9.269, 4.883, 9.919], [10.391, 7.73, 11.598], [9.995, 9.21, 8.772], [9.928, 8.452, 10.204], [1.152, 2.804, 11.813], [6.322, 9.556, 6.286], [4.019, 7.942, 6.704], [8.679, 4.283, 8.559], [5.352, 6.224, 10.017], [9.448, 6.444, 11.934], [1.177, 5.092, 6.568], [6.14, 9.698, 7.903], [0.122, 8.522, 5.723], [0.929, 1.994, 13.188], [4.744, 5.787, 8.566], [5.435, 4.437, 5.95], [9.903, 0.354, 8.821], [4.86, 7.7, 10.63], [5.652, 0.36, 5.625], [0.051, 3.935, 6.346], [3.414, 8.354, 10.19], [9.838, 3.474, 7.741], [4.928, 3.305, 9.999], [8.956, 8.503, 7.759], [1.682, 10.47, 10.226], [0.416, 1.685, 14.701], [6.076, 2.468, 9.173], [4.578, 7.365, 8.14], [5.369, 8.294, 5.872], [9.338, 4.465, 5.392], [0.17, 9.214, 14.267], [8.583, 6.984, 5.481], [2.973, 9.179, 6.613], [0.477, 2.192, 10.452], [1.333, 9.26, 6.57], [5.412, 1.902, 7.787], [2.779, 2.769, 11.587], [9.041, 8.372, 6.137], [6.848, 1.538, 12.921], [1.845, 1.586, 6.469], [10.218, 8.836, 12.763], [5.596, 4.886, 7.513], [4.081, 3.73, 11.368], [5.7, 10.207, 9.342], [3.397, 1.702, 6.059], [1.439, 7.232, 11.559], [3.217, 5.222, 8.252], [0.969, 8.95, 8.127], [6.674, 5.241, 5.252], [6.405, 7.753, 23.322], [9.495, 5.72, 15.989], [10.361, 6.014, 23.695], [1.227, 9.438, 20.108], [7.868, 9.42, 18.102], [9.478, 2.502, 20.049], [2.303, 9.51, 23.743], [5.108, 9.502, 23.692], [2.622, 4.255, 21.919], [10.402, 4.266, 21.732], [3.951, 9.604, 20.084], [6.439, 6.834, 18.576], [2.304, 6.004, 23.736], [7.877, 0.756, 21.931], [6.403, 0.753, 23.319], [7.549, 9.506, 23.748], [0.031, 4.484, 19.647], [10.408, 0.757, 21.735], [6.634, 2.578, 19.97], [10.354, 2.517, 23.686], [2.627, 0.755, 21.927], [9.888, 2.911, 15.158], [5.158, 7.747, 21.734], [7.88, 7.76, 21.938], [2.468, 9.653, 18.568], [1.725, 3.796, 18.974], [6.591, 6.683, 15.647], [5.151, 4.252, 21.726], [2.297, 2.509, 23.737], [8.912, 0.678, 18.167], [5.214, 0.851, 19.45], [9.15, 9.34, 19.979], [2.55, 2.451, 17.294], [10.41, 7.771, 21.743], [4.003, 4.308, 17.919], [7.874, 4.261, 21.925], [3.742, 6.004, 22.209], [7.545, 2.506, 23.737], [8.992, 6.01, 22.222], [1.154, 4.258, 23.315], [2.482, 5.703, 18.282], [5.157, 0.749, 21.731], [1.361, 0.983, 18.474], [5.107, 5.998, 23.687], [5.027, 7.793, 19.582], [6.762, 9.266, 16.515], [0.041, 7.634, 19.636], [7.58, 6.03, 17.155], [5.102, 2.505, 23.684], [1.559, 4.226, 16.533], [6.782, 4.179, 17.813], [1.16, 7.76, 23.325], [1.154, 0.759, 23.32], [4.21, 5.898, 20.034], [3.743, 9.506, 22.214], [7.55, 6.003, 23.746], [8.987, 2.51, 22.212], [1.857, 6.869, 16.329], [10.359, 9.518, 23.706], [3.738, 2.506, 22.208], [4.078, 2.529, 20.034], [1.483, 1.566, 15.876], [3.915, 2.42, 15.899], [7.967, 2.502, 18.516], [1.478, 6.16, 20.085], [6.4, 4.254, 23.314], [10.387, 0.531, 19.656], [8.996, 9.51, 22.226], [2.628, 7.758, 21.93], [5.199, 4.12, 19.537], [3.407, 7.732, 18.373], [9.224, 6.047, 20.126], [3.272, 5.14, 11.224], [4.242, 8.282, 15.553], [4.499, 7.372, 12.182], [2.728, 7.633, 15.01], [3.79, 0.664, 18.049], [6.38, 8.955, 13.732], [9.47, 3.822, 17.851], [5.635, 10.469, 12.658], [10.342, 4.181, 16.285], [2.725, 6.283, 13.893], [8.105, 4.089, 12.207], [10.197, 0.229, 14.578], [8.867, 7.623, 17.738], [1.795, 8.999, 14.42], [0.372, 6.102, 18.082], [6.964, 3.688, 14.795], [0.038, 7.288, 16.691], [2.908, 6.538, 12.188], [0.711, 8.631, 17.833], [5.751, 2.923, 16.216], [6.347, 9.541, 19.358], [5.994, 8.306, 15.272], [6.807, 3.269, 13.108]]}, "structure_after_r2SCAN": {"cell_angstrom": [10.5, 10.5, 29.0], "elements": "O Si O O O O O O Si Si O O O Si O O O Si O O Si O O O Si Si O Si Si Si Si O O O O O O Si Si O Si O Si O O O O O Si Si O O O Si O O O Si O O Si O Si O O Si Si O O O O O Hf O O O Hf O O O O O O O O O Hf O Hf O O O O O O O Hf O O O O O Hf O Hf O O O Hf O Hf Hf Hf O O O Hf O Hf Hf O O O Hf Hf O Hf O Hf O O Hf O O O Hf O Hf Hf Hf O Hf O O O O O Ge O O O In Ge O O O O O O O Ge Ge O In O Ge Ge", "tags": "11000011000111110101000110110001100010001001010111000100100101010110100021211122221122221212212211122111121222221212111121122122212211111212211111111111111111111111111", "positions_angstrom": [[0.258, 4.181, 12.005], [0.821, 1.068, 9.338], [7.84, 9.416, 5.719], [8.157, 5.403, 7.509], [1.144, 0.239, 5.966], [3.814, 4.537, 5.707], [5.928, 8.947, 10.428], [6.448, 1.023, 9.928], [5.002, 1.686, 6.242], [2.759, 5.348, 6.669], [5.724, 2.92, 5.496], [5.091, 3.881, 12.57], [4.128, 0.085, 9.299], [3.171, 9.967, 10.466], [5.928, 1.611, 17.517], [3.73, 10.417, 11.907], [7.448, 3.324, 9.017], [9.33, 4.866, 11.572], [1.737, 1.59, 8.088], [9.73, 8.109, 15.101], [8.158, 5.497, 5.881], [0.932, 2.723, 5.768], [3.029, 6.828, 6.088], [9.241, 4.862, 9.94], [10.346, 7.702, 11.526], [9.995, 9.21, 8.772], [9.863, 8.4, 10.146], [1.096, 2.79, 11.789], [6.322, 9.556, 6.286], [4.019, 7.942, 6.704], [8.679, 4.283, 8.559], [5.356, 6.221, 10.012], [9.415, 6.44, 11.937], [1.177, 5.092, 6.568], [6.14, 9.698, 7.903], [0.122, 8.522, 5.723], [0.791, 1.855, 13.061], [4.744, 5.787, 8.566], [5.435, 4.437, 5.95], [9.903, 0.354, 8.821], [4.859, 7.699, 10.634], [5.652, 0.36, 5.625], [0.051, 3.935, 6.346], [3.405, 8.356, 10.195], [9.838, 3.474, 7.741], [4.918, 3.272, 10.029], [8.956, 8.503, 7.759], [1.665, 10.472, 10.213], [0.126, 1.595, 14.516], [6.073, 2.462, 9.177], [4.578, 7.365, 8.14], [5.369, 8.294, 5.872], [9.338, 4.465, 5.392], [-0.036, 9.181, 14.154], [8.583, 6.984, 5.481], [2.973, 9.179, 6.613], [0.48, 2.241, 10.381], [1.333, 9.26, 6.57], [5.412, 1.902, 7.787], [2.734, 2.793, 11.641], [9.041, 8.372, 6.137], [6.77, 1.717, 13.06], [1.845, 1.586, 6.469], [10.155, 8.858, 12.615], [5.596, 4.886, 7.513], [4.028, 3.749, 11.355], [5.694, 10.188, 9.346], [3.397, 1.702, 6.059], [1.388, 7.216, 11.429], [3.217, 5.222, 8.252], [0.969, 8.95, 8.127], [6.674, 5.241, 5.252], [6.125, 7.62, 23.089], [9.244, 5.614, 15.746], [10.081, 5.881, 23.463], [0.914, 9.31, 19.898], [7.522, 9.129, 17.99], [9.199, 2.388, 19.805], [2.023, 9.377, 23.51], [4.828, 9.368, 23.459], [2.342, 4.122, 21.686], [10.122, 4.133, 21.499], [3.638, 9.476, 19.853], [6.302, 7.112, 18.211], [2.024, 5.871, 23.504], [7.598, 0.623, 21.698], [6.124, 0.62, 23.086], [7.27, 9.373, 23.516], [-0.227, 4.33, 19.401], [10.128, 0.624, 21.502], [6.388, 2.441, 19.816], [10.074, 2.384, 23.453], [2.348, 0.622, 21.695], [9.615, 2.857, 14.868], [4.878, 7.614, 21.501], [7.6, 7.627, 21.705], [2.153, 9.533, 18.368], [1.496, 3.682, 18.735], [6.356, 6.708, 15.39], [4.871, 4.119, 21.493], [2.018, 2.376, 23.505], [8.45, 0.513, 18.034], [4.904, 0.761, 19.211], [8.861, 9.146, 19.761], [2.254, 2.301, 17.089], [10.13, 7.638, 21.51], [3.806, 4.185, 17.629], [7.594, 4.128, 21.693], [3.462, 5.871, 21.976], [7.265, 2.373, 23.504], [8.712, 5.877, 21.989], [0.874, 4.125, 23.083], [2.22, 5.586, 18.018], [4.877, 0.616, 21.498], [1.019, 0.856, 18.289], [4.827, 5.864, 23.455], [4.757, 7.721, 19.339], [6.516, 9.317, 16.341], [-0.207, 7.487, 19.42], [7.338, 5.947, 16.845], [4.823, 2.372, 23.452], [1.297, 4.12, 16.298], [6.529, 4.261, 17.787], [0.88, 7.627, 23.093], [0.874, 0.626, 23.087], [4.058, 5.789, 19.766], [3.463, 9.372, 21.981], [7.27, 5.87, 23.514], [8.708, 2.377, 21.979], [1.622, 6.761, 16.132], [10.08, 9.385, 23.474], [3.458, 2.373, 21.975], [3.776, 2.42, 19.807], [1.106, 1.452, 15.757], [3.562, 2.291, 15.628], [7.644, 2.398, 18.283], [1.26, 6.033, 19.836], [6.12, 4.121, 23.081], [10.03, 0.394, 19.42], [8.716, 9.377, 21.993], [2.348, 7.625, 21.698], [4.958, 3.969, 19.356], [3.137, 7.613, 18.147], [8.979, 5.897, 19.89], [3.214, 5.139, 11.11], [4.033, 8.292, 15.422], [4.45, 7.325, 12.164], [2.525, 7.628, 14.894], [3.45, 0.548, 17.832], [6.201, 9.033, 13.58], [9.209, 3.661, 17.591], [5.551, 10.692, 12.691], [10.08, 4.073, 16.048], [2.567, 6.286, 13.77], [8.024, 4.182, 12.27], [9.877, 0.161, 14.414], [8.662, 7.447, 17.473], [1.584, 9.026, 14.409], [0.125, 5.946, 17.853], [6.716, 3.908, 14.905], [-0.21, 7.166, 16.474], [2.849, 6.532, 12.079], [0.444, 8.501, 17.617], [5.247, 3.142, 16.116], [6.028, 9.513, 19.223], [5.778, 8.347, 15.094], [6.709, 3.45, 13.199]]}, "run_times": ["melt and quench of 2 cells with the learned potential PET-MAD, 64 runs (167 atoms): 2,345 to 8,513 s each on 4 vCPUs (AMD EPYC, Intel Xeon).", "r²SCAN relaxation, 126 runs (167 atoms): 116 to 744 s each on 16 vCPUs (AMD EPYC, Intel Xeon).", "HSE06 single point, 4 runs (167 atoms): 436 to 985 s each on 16 vCPUs (AMD EPYC, Intel Xeon).", "r²SCAN relaxation (167 atoms): 988 s on 16 vCPUs (Intel Xeon)."]}